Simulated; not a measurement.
{"material": "α-In₂Se₃-type In₂S₃ (fourfold side down) on α-In₂Se₃-type In₂S₃ (fourfold side up), antiparallel, in a vertical field", "series": ["α-In₂Se₃-type In₂S₃ (fourfold side down) on α-In₂Se₃-type In₂S₃ (fourfold side up), antiparallel: the vertical field changes"], "method": "Plane-wave PAW DFT in VASP, for free-standing layers, in r²SCAN+rVV10, rev-vdW-DF2 and LDA at 380 eV and 12×12 k-points. Each method's structures were relaxed with no field or carriers, and their atoms are held, so only the electrons respond. A uniform field is applied across the layers, with a dipole correction. The stated field is the one in the vacuum, which is D/ε₀, and is positive upward. HSE06 gives single points on the r²SCAN+rVV10 structures, at 350 eV and 6×6 k-points. Levels are generalised Kohn–Sham ones, on the mesh and the lines of symmetry, or for HSE06 on its mesh and at the main method's edges and valleys. There is no spin or spin–orbit coupling. Each layer's type of structure is assumed, and it may never have been made in that form. The FFT grids are set by hand, so that compared runs share them, and VASP warns wherever one is under its accurate size.", "definitions": "A stacking's letters are its planes' sites from the bottom, with capitals for the anions and a space between layers. Two layers are parallel if the sites run the same way from the first plane of each to its second. In the eclipsed stacking the facing anions lie over each other, and the hollow ones are a third and two thirds of the cell's long diagonal from it. The bridge lies midway between the hollows. The second hollow is the first's mirror image, and so has these gaps and energies, and the opposite steps, at the opposite fields. The potential's step is the electrostatic potential in the vacuum above less that below, and so is positive where the dipole points up. Here the applied field's own drop is taken out, so the step has the layers' own dipole and the induced one. The screened thickness is the step's slope against the field, which for a uniform slab is its thickness times 1 − 1/ε. A gap is null where it wasn't calculated, or where the vacuum's own levels come near the conduction edge. Each list runs over the stated points.", "known_errors": ["The response to a field wasn't checked against measurements. With no field, r²SCAN+rVV10's steps are 10% off measured ones in bilayers and 20% in thicker stacks, for BN and dichalcogenides. It puts MoS₂'s above those of WS₂, MoSe₂ and WSe₂, where the one study of all four puts it lowest.", "With the atoms held, the lattice's own response is missing.", "Band edges and gaps weren't checked against measurements. These methods' gaps, HSE06's included, are usually under a free layer's quasiparticle gap."], "fields_V_per_nm": [-2, -1, -0.4, 0, 0.4, 1, 2], "first hollow (AcBbA BcCaB)": {"potential's_step_mV": {"r²SCAN+rVV10": [-3055.6, -1517.7, -595.3, 19.6, 635.2, 1557.1, 3094.6], "LDA": [-3121.5, -1555.8, -616.7, 9.2, 635.2, 1574.3, 3139.6], "HSE06": [-3020.4, null, null, 22.5, null, null, 3064.8]}, "screened_thickness_A": {"r²SCAN+rVV10": 15.38, "LDA": 15.65, "HSE06": 15.21}, "gap_eV": {"r²SCAN+rVV10": [1.139, 1.267, 1.339, 1.385, 1.362, 1.294, 1.173], "LDA": [0.735, 0.827, 0.881, 0.915, 0.892, 0.841, 0.754], "HSE06": [1.584, null, null, 1.845, null, null, 1.62]}}, "energies_meV_per_cell": {"the bridge over the first hollow (AcBbA BcCaB)": {"r²SCAN+rVV10": [19.88, 20.06, 20.15, 20.21, 20.26, 20.34, 20.45], "LDA": [20.38, 20.49, 20.55, 20.57, 20.6, 20.62, 20.64]}}, "r²SCAN+rVV10_structure_of_the_first_hollow": {"cell_A": [[3.3495, -1.9338, 0.0], [3.3495, 1.9338, 0.0], [0.0, 0.0, 30.0]], "fractional_positions": {"S": "0.0000 0.0000 0.2376; 0.3333 0.3333 0.3320; 0.0000 0.0000 0.4495; 0.3333 0.3333 0.5505; 0.6667 0.6667 0.6680; 0.3333 0.3333 0.7624", "In": "0.6667 0.6667 0.2777; 0.3333 0.3333 0.4114; 0.6667 0.6667 0.5886; 0.0000 0.0000 0.7223"}}, "run_times": ["r²SCAN+rVV10 relaxation in VASP, 2 runs (5 atoms): 184 to 215 s each on 8 vCPUs (AMD EPYC).", "r²SCAN+rVV10 relaxation in VASP, 2 runs (10 atoms): 574 to 808 s each on 16 vCPUs (AMD EPYC, Intel Xeon).", "r²SCAN+rVV10 single point and bands in a field in VASP, 6 runs (10 atoms): 353 to 500 s each on 16 vCPUs (AMD EPYC, Intel Xeon).", "r²SCAN+rVV10 single point and bands in VASP (10 atoms): 319 s on 16 vCPUs (Intel Xeon).", "r²SCAN+rVV10 single point and bands in a field in VASP, 6 runs (10 atoms): 262 to 493 s each on 32 vCPUs (AMD EPYC, Intel Xeon).", "r²SCAN+rVV10 single point and bands in VASP (10 atoms): 245 s on 32 vCPUs (AMD EPYC).", "rev-vdW-DF2 relaxation in VASP, 2 runs (5 to 10 atoms): 187 to 401 s each on 8 vCPUs (AMD EPYC).", "rev-vdW-DF2 relaxation in VASP (10 atoms): 1,409 s on 16 vCPUs (AMD EPYC).", "rev-vdW-DF2 single point and bands in a field in VASP, 6 runs (10 atoms): 138 to 297 s each on 16 vCPUs (AMD EPYC, Intel Xeon).", "rev-vdW-DF2 single point and bands in VASP (10 atoms): 170 s on 16 vCPUs (AMD EPYC).", "rev-vdW-DF2 single point and bands in a field in VASP, 6 runs (10 atoms): 131 to 227 s each on 32 vCPUs (AMD EPYC, Intel Xeon).", "rev-vdW-DF2 single point and bands in VASP (10 atoms): 152 s on 32 vCPUs (AMD EPYC).", "LDA relaxation in VASP, 2 runs (5 to 10 atoms): 60 to 228 s each on 8 vCPUs (AMD EPYC, Intel Xeon).", "LDA relaxation in VASP (10 atoms): 386 s on 16 vCPUs (AMD EPYC).", "LDA single point and bands in a field in VASP, 6 runs (10 atoms): 214 to 350 s each on 16 vCPUs (AMD EPYC).", "LDA single point and bands in VASP (10 atoms): 94 s on 16 vCPUs (AMD EPYC).", "LDA single point and bands in a field in VASP, 6 runs (10 atoms): 135 to 256 s each on 32 vCPUs (AMD EPYC).", "LDA single point and bands in VASP (10 atoms): 113 s on 32 vCPUs (AMD EPYC).", "HSE06-D3(BJ) single point in VASP, 3 runs (10 atoms): 830 to 1,727 s each on 32 vCPUs (AMD EPYC, Intel Xeon)."]}